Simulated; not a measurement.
{"formula": "LaAgSb2", "space_group": "P4/nmm", "property": "relaxed structure and ground state", "method": {"name": "SCAN", "program": "VASP 6.6.1", "in_general": "The crystal is relaxed with density functional theory in VASP, a plane-wave PAW code, using SCAN, a meta-GGA functional, with spin. DFT starts from a learned potential's guess (PET-MAD or PET-OMat) where that lies near the starting structure, and from the starting structure too where the guess goes far. A few collinear magnetic orders are tried wherever a moment survives, and the relaxation keeps the starting symmetry unless such an order lowers it. All this is at 0 K, for perfectly ordered crystals, without zero-point energy, spin–orbit coupling, a Hubbard U or long-range dispersion forces. VASP gives the energies, forces and stresses, and our own optimiser moves the atoms and the cell, with the stress corrected for the finite cutoff."}, "values": {"volume_Å3_per_atom": 26.38, "density_g_per_cm3": 7.72, "formation_energy_eV_per_atom": -0.828, "band_gap_eV": 0.0, "magnetic_order": "none"}, "structure": {"origin_choice": 2, "cell": {"a": 4.394, "c": 10.931}, "sites": [["La", "2c", 0.25, 0.25, 0.2602], ["Ag", "2a", 0.75, 0.25, 0], ["Sb", "2b", 0.75, 0.25, 0.5], ["Sb", "2c", 0.25, 0.25, 0.8343]], "relaxed_in": "SCAN", "starting_structure": "a calculated one from the Materials Project", "before_relaxation": {"space_group": "P4/nmm", "origin_choice": 2, "cell": {"a": 4.403, "c": 11.067}, "sites": [["La", "2c", 0.25, 0.25, 0.263], ["Ag", "2a", 0.75, 0.25, 0], ["Sb", "2b", 0.75, 0.25, 0.5], ["Sb", "2c", 0.25, 0.25, 0.8333]]}}, "notes_on_the_results": {"notes": ["Relaxed LaAgSb₂: space group P4/nmm, 8 atoms in the primitive cell, 26.38 Å³ per atom, 7.72 g/cm³", "Neighbours: La has 8 Sb (4 at 3.27 and 4 at 3.42 Å) and 4 Ag at 3.59 Å [distorted cuboctahedron]. Ag has 4 Sb at 2.85 Å, 4 Ag at 3.11 Å and 4 La at 3.59 Å. Sb1 has 4 Sb at 3.11 Å and 4 La at 3.42 Å. Sb2 has 4 Ag at 2.85 Å and 4 La at 3.27 Å.", "Formation energy: −0.828 eV per atom, from double hcp La (space group P6_3/mmc), fcc Ag (space group Fm-3m) and rhombohedral Sb (space group R-3m).", "Magnetism: no moments. No lower state came from starting with parallel spins.", "Band gap (SCAN): none, so it is a metal. Its electrons could fill whole bands, but these overlap the next by at least 0.82 eV. The density of states at the Fermi level, averaged over about 0.1 eV, is 0.19 per eV per atom."]}, "run_times": {"this_calculation": ["VASP, SCAN single point, 4 runs (8 atoms): from 6.2 min (32 k-points, spin-polarised, light settings) to 1.8 h (256 k-points) on 4 vCPUs, summing to 2.2 h.", "The learned potential PET-OMat, finite-difference Hessian to precondition DFT's relaxation, 2 runs (8 atoms): 10 to 11 s each on 4 vCPUs.", "VASP, SCAN relaxation, 2 runs (8 atoms): 12 min (100 k-points, 3 steps) and 39 min (256 k-points, 4 steps) on 16 vCPUs (AMD EPYC).", "VASP, SCAN single point with band energies (8 atoms, 256 k-points, bands at 78 k-points): 7.7 min on 16 vCPUs (AMD EPYC).", "Together these used 24 vCPU-hours."]}}